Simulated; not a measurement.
{"formula": "CaPt2GaGe", "space_group": "P4/nmm", "property": "Bader charges", "method": {"name": "r²SCAN, with Bader's analysis of the density", "program": "our DFT code", "known_error": "In our tests on over 100 crystals, our DFT code's and VASP's mean charges of an element differed by 0.01 e in the median, and by about 0.3 e at most, in perchlorates, where our DFT code's match a calculation with all the electrons."}, "notes": ["Sites are numbered by element in the order of the structure's list, and are given only where an element's atoms differ by 0.05 e or more.", "A Bader charge is not an oxidation state: in a salt it's usually smaller, and in an alloy it also counts how the atoms share the space.", "Our own script averages the atoms' charges, and gives any maximum of the density on a bond between two like atoms of a non-metal or metalloid to those atoms.", "Electrons between the atoms, as in an electride, count as an atom's unless the density has a maximum there.", "The values leave out spin–orbit coupling."], "values": {"mean_charges_e": {"Ca": 1.46, "Pt": -1.16, "Ga": 0.47, "Ge": 0.39}, "charges_of_unlike_sites_e": {"Pt1": -0.92, "Pt2": -1.4}, "mean_basin_volumes_Å3": {"Ca": 13.6, "Pt": 24.7, "Ga": 14.8, "Ge": 15.7}}, "structure": {"origin_choice": 2, "cell": {"a": 4.22, "c": 10.488}, "sites": [["Ca", "2c", 0.25, 0.25, 0.254], ["Pt", "2a", 0.75, 0.25, 0], ["Pt", "2c", 0.25, 0.25, 0.6289], ["Ga", "2c", 0.25, 0.25, 0.8658], ["Ge", "2b", 0.75, 0.25, 0.5]], "relaxed_in": "r²SCAN", "starting_structure": "a calculated one from the Open Quantum Materials Database"}, "ground_state": {"method": "r²SCAN", "program": "our DFT code", "energy_above_hull_meV_per_atom": 32, "magnetic_order": "none"}, "notes_on_the_results": {"notes": ["The remaining notes are on the crystal's structure and ground state.", "The crystal lies 32 meV per atom above another structure of this formula, one from OQMD in space group P4/nmm too but with its atoms arranged differently."]}, "run_times": {"this_property": ["Our DFT code, r²SCAN single point with Bader charges (10 atoms, 486 k-points): 37 s on 4 vCPUs (Intel Xeon)."]}}